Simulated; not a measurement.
{"formula": "NaLa2RuO6", "space_group": "P2_1/c", "property": "band gap and magnetic moments under pressure", "method": {"name": "r²SCAN, from cells of slightly less and more volume with the shape and atoms relaxed, at 0 K", "program": "dft", "known_error": "In our tests of r²SCAN on nine mostly stiff crystals without moments, the gap's dE/d ln V was on average 1.0 eV from the measured one and its dE/dP 7 meV per GPa, though a soft crystal's error per GPa can be many times that, and those tests say nothing of a magnet's slopes."}, "notes": ["The remaining notes are on the crystal's structure and ground state.", "r²SCAN can choose the wrong magnetic order, or give one to a crystal that really has none."], "caution": "Some of these results are doubtful; see the notes after them.", "values": {"gap_slope_with_pressure_meV_per_GPa": -11.3, "gap_slope_with_log_volume_eV": 1.3, "least_direct_gap_slope_with_log_volume_eV": null, "log_moment_slope_with_log_volume": 0.1, "hydrostatic_bulk_modulus_GPa": 115}, "structure": {"cell": {"a": 5.604, "b": 5.929, "c": 9.745, "beta": 124.61}, "sites": [["Na", "2a", 0, 0, 0], ["La", "4e", 0.2317, 0.0641, 0.7476], ["Ru", "2d", 0.5, 0, 0.5], ["O", "4e", 0.1657, 0.1759, 0.4518], ["O", "4e", 0.2692, 0.7221, 0.4393], ["O", "4e", 0.3748, 0.041, 0.2693]], "relaxed_in": "r²SCAN", "starting_structure": "a measured one from the Crystallography Open Database"}, "ground_state": {"method": "r²SCAN", "program": "dft", "energy_above_hull_meV_per_atom": 0, "band_gap_eV": 1.44, "magnetic_order": "antiferromagnetic"}, "notes_on_the_results": {"notes": ["With 2% less and more volume (steps of 0.02 in ln V), and the shape and atoms relaxed, in the same magnetic order, the pressure changes by +2.41 and −2.20 GPa, which is a bulk modulus of 115 GPa. Each 1% of volume changes a by 0.28%, b by 0.40% and c by 0.29%, and the angles too.", "The r²SCAN gap changes by −26 meV when squeezed and by +26 meV when stretched, so dE/d ln V is 1.30 eV and dE/dP is −11.3 meV per GPa.", "The least direct gap changes by −31 meV when squeezed and by +15 meV when stretched. Those make no single slope. The squeezed side alone gives a dE/d ln V of 1.56 eV and the stretched side 0.75, and neither counts as a result.", "The integral of the spin density's size, which is 0.31 μB per atom, changes by −0.21% when squeezed and by +0.20% when stretched, so d ln m/d ln V is 0.10.", "The remaining notes are on the crystal's structure and ground state.", "Without a U, the gap in r²SCAN of a compound with moments on an open d shell can be several times too narrow.", "The ground state leaves out spin–orbit coupling, which is strong on Ru, and can change or remove the moments, and with them the order and any gap."]}, "run_times": {"this_property": ["r²SCAN relaxation in a fixed cell, 9 runs (20 atoms, 150 k-points, spin-polarised): from 34 s (2 steps) to 68 s (4 steps) on 16 vCPUs (AMD EPYC), summing to 8.5 min.", "r²SCAN single point with band energies, 3 runs (20 atoms, 150 k-points, bands at 83 k-points, spin-polarised): 33 to 55 s each on 16 vCPUs (AMD EPYC), summing to 2.2 min.", "Together these used 2.8 vCPU-hours."]}}